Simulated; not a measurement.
{"material": "Ag₅Zn₈", "family": "compounds of solder joints and wire bonds", "design": {"compound": "Ag5Zn8", "pad": "Ag", "solder": "Zn"}, "formula": "Ag5Zn8", "started_from": "a measured structure of the plain compound (Wyckoff, The Structure of Crystals, second edition, 1931; Crystallography Open Database 5910015)", "space_group_of_that_start": "I-43m", "method": "r²SCAN, at 0 K, with the cell and atoms relaxed and without spin–orbit coupling", "check_against_measurements": {"summary": "For plain compounds the change of volume passed its check against diffraction, where differences between two missed by 1.6 percentage points (root mean square, 106 crystals), or 2.1 for those of Fe and Co (19). Differences in the heat missed calorimetry's by 11 kJ for each mole of atoms on 44 crystals, and by 9 on 8 of Fe and Co. Young's modulus was compared with measurements on 15, one of them calculated in another structure, while Fe₃Al, tried later, gave no value. The energy above rivals is unchecked.", "properties": {"change of volume": {"bar": "met", "least_change_taken_as_resolved": "2.2 percentage points"}, "heat of reaction": {"bar": "missed, with an error in a change of 11 kJ for each mole of atoms, against a bar of 8 and 27 for predicting no change", "least_change_taken_as_resolved": "11.1 kJ/mol of atoms"}, "Young's modulus": {"bar": "missed, with an error in a ratio of a factor of 1.33, against a bar of 1.22 and 1.58 for predicting no change", "least_change_taken_as_resolved": "34%"}}}, "warnings": "The compound is in the lowest of the ordered structures that were tried, which isn't always the one that is known, and it may form only when hot or under pressure. Most measured compounds of Cu, Ni, Fe and Co give out more heat than is calculated, so a positive heat needn't mean that one doesn't form. The rivals are the elements and a list of binary compounds, calculated in the same way, with no solid solutions or ternary compounds. Phonons aren't tested.", "volume_change_on_forming_from_the_solid_elements_percent": -0.83, "heat_of_formation_kJ_per_mole_of_atoms": -3.43, "energy_above_its_rivals_kJ_per_mole_of_atoms": -1.13, "rivals_lowest_mixture_by_shares_of_the_atoms": {"Zn": 0.231, "AgZn": 0.769}, "largest_move_of_an_atom_on_relaxing_angstrom": 0.12, "largest_strain_of_the_cells_shape_percent": 0.0, "passes_the_test_of_stability": true, "test_of_stability": "On relaxing, no atom moves by over 0.6 Å and the cell's shape strains by at most 12%. The crystal also lies at most 5 kJ for each mole of atoms above its rivals, or, if the compound without additives already lies above its own rivals, at most 5 kJ more than that.", "volume_cubic_angstrom_per_atom": 15.4, "density_g_per_cm3": 8.812, "structure_before_relaxing": {"cell_angstrom": [[-4.665, 4.665, 4.665], [4.665, -4.665, 4.665], [4.665, 4.665, -4.665]], "symbols": ["Ag", "Ag", "Ag", "Ag", "Ag", "Ag", "Ag", "Ag", "Ag", "Ag", "Zn", "Zn", "Zn", "Zn", "Zn", "Zn", "Zn", "Zn", "Zn", "Zn", "Zn", "Zn", "Zn", "Zn", "Zn", "Zn"], "fractional_positions": [[0.344, 0.344, 0.344], [0.656, 0.0, 0.0], [-0.0, 0.0, 0.656], [-0.0, 0.656, 0.0], [0.0, 0.3558, 0.3558], [0.6442, 0.0, 0.6442], [0.0, 0.6442, 0.6442], [0.3558, 0.0, 0.3558], [0.6442, 0.6442, 0.0], [0.3558, 0.3558, 0.0], [0.7822, 0.7822, 0.7822], [0.2178, 0.0, 0.0], [-0.0, -0.0, 0.2178], [0.0, 0.2178, 0.0], [0.6506, 0.6506, 0.3744], [0.3494, 0.7238, -0.0], [0.2762, 0.2762, 0.6256], [0.7238, 0.3494, -0.0], [0.3744, 0.6506, 0.6506], [0.0, 0.3494, 0.7238], [0.6256, 0.2762, 0.2762], [0.0, 0.7238, 0.3494], [0.6506, 0.3744, 0.6506], [0.7238, 0.0, 0.3494], [0.2762, 0.6256, 0.2762], [0.3494, -0.0, 0.7238]]}, "structure_after_relaxing": {"cell_angstrom": [[-4.6432, 4.6432, 4.6432], [4.6432, -4.6432, 4.6432], [4.6432, 4.6432, -4.6432]], "symbols": ["Ag", "Ag", "Ag", "Ag", "Ag", "Ag", "Ag", "Ag", "Ag", "Ag", "Zn", "Zn", "Zn", "Zn", "Zn", "Zn", "Zn", "Zn", "Zn", "Zn", "Zn", "Zn", "Zn", "Zn", "Zn", "Zn"], "fractional_positions": [[0.35897, 0.35897, 0.35897], [0.64103, -0.0, -0.0], [-0.0, -0.0, 0.64103], [-0.0, 0.64103, -0.0], [-0.0, 0.35365, 0.35365], [0.64635, -0.0, 0.64635], [0.0, 0.64635, 0.64635], [0.35365, -0.0, 0.35365], [0.64635, 0.64635, -0.0], [0.35365, 0.35365, -0.0], [0.78189, 0.78189, 0.78189], [0.21811, -0.0, 0.0], [-0.0, -0.0, 0.21811], [0.0, 0.21811, 0.0], [0.65585, 0.65585, 0.37083], [0.34415, 0.71498, -0.0], [0.28502, 0.28502, 0.62917], [0.71498, 0.34415, -0.0], [0.37083, 0.65585, 0.65585], [-0.0, 0.34415, 0.71498], [0.62917, 0.28502, 0.28502], [-0.0, 0.71498, 0.34415], [0.65585, 0.37083, 0.65585], [0.71498, -0.0, 0.34415], [0.28502, 0.62917, 0.28502], [0.34415, -0.0, 0.71498]]}, "hill_moduli_GPa": {"young": 150.7, "bulk": 103.6, "shear": 59.9}, "elastic_constants_in_the_relaxed_structures_axes_GPa": [[178.9, 66.0, 66.0, -0.0, -0.0, 0.0], [66.0, 178.9, 66.0, -0.0, -0.0, 0.0], [66.0, 66.0, 178.9, -0.0, -0.0, 0.0], [-0.0, -0.0, -0.0, 62.4, 0.0, 0.0], [-0.0, -0.0, -0.0, 0.0, 62.4, 0.0], [0.0, 0.0, 0.0, 0.0, 0.0, 62.4]], "elasticity": "Voigt order xx, yy, zz, yz, xz, xy, with engineering shears, from stresses under strains of about 1% with the atoms relaxed. The moduli are Hill's means for random grains.", "run_times": ["r²SCAN relaxation of the cell, 2 runs (26 atoms): 101 to 111 s each on 16 vCPUs (AMD EPYC, Intel Xeon).", "r²SCAN relaxation in a strained cell, 3 runs (26 atoms): 168 to 212 s each on 16 vCPUs (AMD EPYC).", "r²SCAN bands in the DFT code (26 atoms): 33 s on 16 vCPUs (AMD EPYC)."]}